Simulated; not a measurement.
{"formula": "CePt4P2", "space_group": "Pnma", "property": "altermagnetism and spin splitting", "method": {"name": "r²SCAN", "program": "dft", "known_error": "Its classing of a given order agreed with a second analysis for all 137 antiferromagnets in our tests, so it is as sure as the calculated order and structure."}, "notes": ["The values leave out spin–orbit coupling.", "The remaining notes are on the crystal's structure and ground state.", "r²SCAN leaves the 4f electron of trivalent Ce at the Fermi level, which can make an insulator a metal. A partly filled 4f shell has several states in r²SCAN, and a calculation can end in one that is up to 0.1 eV per atom above the lowest.", "r²SCAN can give a metal moments that are too large, or that the real one lacks, and can choose the wrong order."], "caution": "Some of these results are doubtful; see the notes after them.", "values": {"is_altermagnet": false, "largest_spin_moment_within_a_sphere_μB": 0.87, "best_other_order_less_best_altermagnet_meV_per_magnetic_atom": -0.3}, "structure": {"cell": {"a": 7.344, "b": 4.17, "c": 15.636}, "sites": [["Ce", "4c", 0.1532, 0.25, 0.1804], ["Pt", "4c", 0.015, 0.25, 0.6816], ["Pt", "4c", 0.0248, 0.25, 0.9416], ["Pt", "4c", 0.2455, 0.25, 0.374], ["Pt", "4c", 0.3719, 0.25, -0.0033], ["P", "4c", 0.1852, 0.25, 0.8072], ["P", "4c", 0.2071, 0.25, 0.5558]], "relaxed_in": "r²SCAN", "starting_structure": "a measured one from the Crystallography Open Database"}, "ground_state": {"method": "r²SCAN", "program": "dft", "energy_above_hull_meV_per_atom": 15, "magnetic_order": "antiferromagnetic", "kind_of_order_is_decided_in_this_method": false}, "notes_on_the_results": {"notes": ["In the calculated order, spins are parallel out to 4.17 Å, and opposed in all of the Ce–Ce pairs at 4.27 Å and in all at 5.97 Å. The real crystal's pattern can be another.", "It isn't an altermagnet, since an inversion takes one spin's atoms to the other's, which makes the two spins' bands the same at every k-point. Of the orders that were searched, the best altermagnet lies within 4 meV per Ce of it, which is too close to rank. That compares the best order of each sort on the structure and k-points of the search's rougher runs, and so leaves out what each gains by relaxing.", "The remaining notes are on the crystal's structure and ground state.", "The magnetic order is undecided, since the lowest states are too close to rank with confidence."]}}